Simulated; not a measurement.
{"fragment": "CHC(O)CC(C)O", "formula": "C5HO2", "face": "Mo(321)", "about": "Part of a network of reactions for the thermal atomic layer deposition of Mo on itself. The slab was cut from the crystal at rev-vdW-DF2's lattice (a = 3.149 Å), and is 8.2 Å thick, with its lowest 45% of atoms held. It has narrow (110) terraces, between close-packed steps. In rev-vdW-DF2's tests of this slab with Cl, CO and an adatom, a finer k-mesh than the energies' moved an energy of adsorption by up to 0.02 eV (0.9%), a wider cell (where the site was the same) by 0.010 eV (0.5%), and more held layers by 0.007 eV (0.4%), where the percentages are of those energies' mean size.", "method": "Plane-wave PAW DFT. rev-vdW-DF2 made the structures and vibrations, from starts that learned potentials proposed, and r²SCAN+rVV10, optB88-vdW and RPBE are single points on those structures. optB88-vdW is close kin to rev-vdW-DF2, so their agreement shows little, and RPBE has no dispersion, so it binds large fragments too weakly. A star marks what is adsorbed. Each fragment is alone in its cell on a clean face, where a film that grows is crowded and rough. Energies are electronic, with no zero-point energy unless they say so. The slab is Mo66, with its lowest 30 atoms held, in a cell of 1.11 nm² by 22.5 Å, with a dipole correction. Its k-mesh is 2×2 shifted for structures and 3×3 for energies, which are extrapolated from a Gaussian smearing of 0.2 eV. Each energy had a search for lower electronic states. rev-vdW-DF2's also tested for a magnet, and the other methods have spin only where it found one. Free molecules and solids were relaxed in rev-vdW-DF2 too, in cells and meshes of their own, and each method has one cutoff for them and the slab. Atoms count as bonded within 1.22 times the sum of their covalent radii plus 0.1 Å, and hollows of different stacking aren't told apart. Wavenumbers are with the slab held still, so by the reduced mass the stretch of a bond to one of its atoms is too low, by up to about half where that atom is much the lighter.", "search": "The learned potential PET-MAD relaxed 112 starts, which were made by docking it at random sites. It then tried 96 changes to the lowest. Another learned potential relaxed 144 more starts. DFT relaxed 2 of the proposed structures.", "known_errors": ["Against 9 binding energies of H, O and small molecules on Ru, Rh and Ir, derived from measurements, the mean absolute error was 0.33 eV (29% of the mean size) in rev-vdW-DF2, 0.49 (43%) in r²SCAN+rVV10, 0.33 (29%) in optB88-vdW and 0.29 (25%) in RPBE. In rev-vdW-DF2, all of them were too strong. RPBE's error is mostly that of NH₃ and two alkanes, which it binds too weakly or not at all. In rev-vdW-DF2, 7 differences between them of over 0.2 eV (0.61 on average) were 25% off, and 100% had the right sign. So rev-vdW-DF2 missed our pass mark (0.2 eV and 25%, with differences under 50% off and 85% right in sign). Trends between faces are barely tested. No measured case had a halogen, a precursor or a large ligand, or was on Mo or a compound.", "A random 75 early fragments were searched again, about three times as hard and from another seed. In rev-vdW-DF2 that found a state over 0.1 eV lower (3% of a mean formation energy) in 6 of them, by at most 0.8 eV. The larger ones among them had had about 50 to 65 starts on PET-MAD, where later ones have 112."], "first_starts_that_became_something_else_on_PET-MAD": {"CHC(O)CCC* + O*": 5, "cyclo[C(C(CH)(O))C(O)C]*": 3, "CC(O)C(CH)CO*": 2, "CC(O)CCHCO*": 1, "others": 4}, "formation_energy_eV": {"reaction": "5 CH4(g) + 2 H2O(g) → CHC(O)CC(C)O* + 11.5 H2(g)", "rev-vdW-DF2": 3.51, "r²SCAN+rVV10": 4.08, "optB88-vdW": 3.63, "RPBE": 6.13, "range": "2.62 eV, 60% of their mean size (0.57 eV without RPBE)", "signs": "agree"}, "in_rev-vdW-DF2": {"bonded": "C to 4 Mo; C to 3 Mo; O to 2 Mo (×2); C to 2 Mo (×3)", "bonds_to_the_slab_Å": {"C1–Mo(s)": [2.11, 2.16, 2.2, 2.38], "C2–Mo(s)": [2.33, 2.59, 2.6], "O3–Mo(s)": [2.13, 2.14], "C4–Mo(s)": [2.17, 2.36], "C5–Mo(s)": [2.43, 2.7], "C6–Mo(s)": [2.13, 2.37], "O8–Mo(s)": [2.15, 2.17]}, "own_bonds_Å": {"C1–C2": 1.44, "C2–O3": 1.4, "C2–C4": 1.44, "C4–C5": 1.47, "C5–C6": 1.41, "C6–H7": 1.11, "C5–O8": 1.4}, "bader_charge_e": -3.17, "bader_charges_e": {"C1": -0.87, "C2": 0.35, "O3": -1.04, "C4": -0.41, "C5": 0.33, "C6": -0.48, "H7": 0.02, "O8": -1.06}, "work_function_eV": {"clean": 4.45, "with_it": 4.71}, "d_band_centre_of_the_bonded_atoms_when_clean_eV": -0.2, "largest_move_of_a_slab_atom_Å": 0.18, "wavenumbers_cm-1": "216 257 295 331 351 372 391 409 428 448 497 549 588 632 723 767 815 870 1001 1121 1155 1242 1317 2896", "poses_and_their_eV_above_it_on_the_structures_mesh": [["C to 4 Mo; C to 3 Mo; O to 2 Mo (×2); C to 2 Mo (×3)", 0.0], ["C to 3 Mo (×4); C to 2 Mo; O to 2 Mo (×2)", 0.5]], "structure_Å": "C1 0.00 0.00 0.14; C2 -1.15 0.48 0.86; O3 -1.93 -0.50 1.50; C4 -1.63 1.82 0.60; C5 -2.98 2.27 0.96; C6 -3.38 3.60 0.71; H7 -4.30 3.90 1.25; O8 -3.92 1.38 1.52; Mo(s) -1.38 0.66 -1.44; Mo(s) 0.65 -1.29 -1.46; Mo(s) 1.54 1.18 -0.68; Mo(s) -1.34 -1.97 0.06; Mo(s) -3.53 -0.23 0.12; Mo(s) -0.47 3.16 -0.66; Mo(s) -3.41 2.54 -1.41; Mo(s) -2.45 4.97 -0.63; Mo(s) -5.51 1.71 0.10"}, "run_times": ["a search for a fragment's poses with the learned potential PET-MAD (74 atoms): 610 s on 16 vCPUs (AMD EPYC).", "relaxations with a learned potential, and not DFT (74 atoms): 23 s on one shared H100.", "rev-vdW-DF2 relaxation of a slab, 3 runs (66 to 74 atoms): 29 to 265 s each on 16 vCPUs (AMD EPYC, Intel Xeon).", "rev-vdW-DF2 single point on a slab, with a search for lower electronic states, 3 runs (66 to 74 atoms): 15 to 894 s each on 16 vCPUs (AMD EPYC, Intel Xeon).", "r²SCAN+rVV10 single point on a slab, with a search for lower electronic states, 2 runs (66 to 74 atoms): 109 to 232 s each on 16 vCPUs (AMD EPYC).", "optB88-vdW single point on a slab, with a search for lower electronic states, 2 runs (66 to 74 atoms): 31 to 110 s each on 16 vCPUs (AMD EPYC, Intel Xeon).", "RPBE single point on a slab, with a search for lower electronic states, 2 runs (66 to 74 atoms): 29 to 72 s each on 16 vCPUs (AMD EPYC, Intel Xeon).", "rev-vdW-DF2 force constants of an adsorbate by finite differences in the DFT code, 2 runs (74 atoms): 456 to 735 s each on 16 vCPUs (Intel Xeon)."]}